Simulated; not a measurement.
{"material": "LaPt₅ on CdTe(001)", "family": "metallic compounds on III–V and II–VI semiconductors", "design": {"semiconductor": "CdTe", "face": "(001)", "contact": "LaPt5"}, "name": "LaPt₅ on CdTe(001)", "semiconductor": "CdTe", "semiconductor_face": "(001)", "contact": "LaPt5", "contact_structure": "relaxed from COD 1523073", "contact_space_group": "P6/mmm", "spin": "none, so any magnetic order is left out", "terminating_element": null, "segregated_element": null, "method": "Periodic cells of alternating semiconductor and contact, each with two interfaces and its own orientation of the contact, which takes the strain. The learned potential PET-MAD chose each cell's endings and arrangement. Our DFT code then relaxed all but the semiconductor's middle in r²SCAN (PAW, 480 eV). A barrier joins r²SCAN's Fermi level to the bulk's HSE06 band edges through the electrostatic potential in that middle, with spin–orbit coupling in the valence edge. It and the interface energy are means of the cell's two interfaces. The interface energy is against the bulk semiconductor and the strained contact, whose strain energy is the learned potential's, at the chemical potentials given, which are in the middle of any range that is left free, and against the pure element for any added atoms. That with no reservoir has each cell at the potentials that favour it least, of those that the two crystals allow. A relaxation has settled once its forces are under 0.12 eV/Å and the next step promises under 0.03 eV, or once they are under 0.35 eV/Å and two steps have gained under 0.03 eV.", "check_against_measurements": {"summary": "This method failed its comparison with measurements on such contacts. Against 47 published barriers of cleanly laid contacts on III–V crystals, nearly all pure metals and two on an antimony-covered face, it was 0.30 eV off (root mean square), and 0.19 eV too low on average. The difference between two contacts on one crystal was 0.22 eV off, which is worse than the 0.17 eV of predicting none, though the difference between two semiconductors under one metal did beat that. These compounds, the ordered alloys and interface energies are unchecked. So these values are this method's, and aren't known to be a real contact's.", "properties": {}}, "notes": ["every interface is clean and at 0 K; the search lets the outer 3 to 4 Å of each crystal mix, which for a reactive metal can take up most or all of the contact, as that may be only 11 Å thick", "the search is short and can miss the lowest arrangement, and the barriers have no image lowering or band bending", "the k-mesh is shifted to leave out the zone's centre, so states at a band's very edge aren't sampled; a negative barrier means that the Fermi level lies in the band, and its size is rough", "VASP supplied the band edges' small steps from the k-mesh to the true extrema, and the spin–orbit shift", "the comparison with measurements above has no II–VI crystal; in a separate one, electron barriers on ZnS, ZnTe and CdTe were nearly 0.4 eV too low"], "caution": "Some of these results are doubtful; see the notes after them.", "electron_barrier_eV": 0.43, "hole_barrier_eV": 0.81, "hse06_band_gap_eV": 1.24, "interface_energy_J_per_m2": 0.23, "interface_energy_with_no_reservoir_J_per_m2": 1.47, "values_are": "means over the cells", "cells_without_a_result": 0, "barrier_standard_error_eV": 0.18, "barrier_standard_error_is": "from the difference between a cell's two interfaces", "chemical_potentials_against_the_elements_eV": {"Cd": -0.57, "Te": -0.57, "La": -2.51, "Pt": -0.5}, "cells": [{"contact_face": "(11-20)", "contact_strains_percent": [5.6, -1.3], "area_angstrom2": 86.1, "formula": "Cd27La14Pt49Te32", "electron_barrier_eV": 0.43, "hole_barrier_eV": 0.81, "interface_energy_J_per_m2": 0.23, "rough_electron_barriers_at_the_semiconductors_upper_and_lower_faces_from_the_field_in_its_middle_eV": [0.26, 0.61], "k_mesh": [4, 4, 1], "largest_force_eV_per_angstrom": 0.074, "relaxation_settled": true, "thickest_mixed_layer_angstrom": 1.6, "contact_atoms": 63, "contact_atoms_over_3.6_angstrom_from_the_semiconductors": 43, "structure_from_the_learned_potential": {"lattice_angstrom": [[9.278, 0.0, 0.0], [0.0, 9.278, 0.0], [2.751, 2.572, 38.376]], "species": ["La", "Pt", "La", "Pt", "Pt", "Pt", "Pt", "Pt", "Pt", "Pt", "Pt", "Pt", "La", "Pt", "La", "Pt", "La", "Te", "Te", "Te", "Te", "Cd", "Cd", "Cd", "Te", "Te", "Te", "Te", "Cd", "Cd", "Cd", "Cd", "Te", "Te", "Te", "Te", "Cd", "Cd", "Cd", "Cd", "Te", "Te", "Te", "Te", "Cd", "Cd", "Cd", "Cd", "Te", "Te", "Te", "Te", "Cd", "Cd", "Cd", "Cd", "Te", "Te", "Te", "Te", "Cd", "Cd", "Cd", "Cd", "Te", "Te", "Te", "Te", "Cd", "Cd", "Cd", "Te", "Te", "Te", "Te", "La", "Pt", "Pt", "Cd", "La", "La", "Pt", "Pt", "Pt", "Pt", "Pt", "Pt", "Pt", "Pt", "Pt", "Pt", "La", "Pt", "La", "Pt", "Pt", "Pt", "Pt", "Pt", "Pt", "La", "La", "Pt", "Pt", "Pt", "Pt", "Pt", "Pt", "Pt", "Pt", "Pt", "Pt", "La", "La", "Pt", "Pt", "Pt", "Pt", "Pt", "Pt", "Pt", "Pt"], "cartesian_positions_angstrom": [[8.689, 2.275, -15.123], [8.804, 8.468, -15.058], [4.127, 2.211, -14.973], [4.145, 8.422, -15.004], [6.53, 6.918, -15.028], [4.144, 5.39, -14.975], [1.858, 6.897, -14.993], [8.812, 5.33, -14.957], [6.507, 4.558, -13.747], [6.494, 9.256, -13.713], [1.697, 4.399, -13.612], [1.678, 0.071, -13.61], [9.169, 6.96, -12.533], [4.22, 3.874, -12.518], [4.618, 7.017, -12.458], [6.723, 2.295, -12.415], [0.358, 2.142, -11.502], [2.37, 9.019, -11.107], [7.074, 9.221, -11.124], [7.139, 4.637, -11.079], [2.189, 4.775, -11.019], [4.454, 1.627, -10.954], [4.788, 4.706, -9.247], [9.253, 4.659, -8.799], [4.63, 7.254, -8.287], [0.036, 2.017, -8.193], [9.25, 7.263, -8.212], [4.66, 2.194, -8.137], [7.002, 2.3, -6.519], [6.901, 6.972, -6.602], [2.334, 2.31, -6.512], [2.351, 6.966, -6.617], [6.959, 4.639, -4.92], [6.959, 9.278, -4.92], [2.32, 4.639, -4.92], [2.32, 9.278, -4.92], [0.0, 0.0, -3.28], [0.0, 4.639, -3.28], [4.639, 0.0, -3.28], [4.639, 4.639, -3.28], [0.0, 2.32, -1.64], [0.0, 6.959, -1.64], [4.639, 2.32, -1.64], [4.639, 6.959, -1.64], [2.32, 6.959, 0.0], [2.32, 2.32, 0.0], [6.959, 6.959, 0.0], [6.959, 2.32, 0.0], [2.32, 9.278, 1.64], [2.32, 4.639, 1.64], [6.959, 9.278, 1.64], [6.959, 4.639, 1.64], [4.639, 4.639, 3.28], [4.639, 0.0, 3.28], [9.278, 4.639, 3.28], [9.278, 0.0, 3.28], [4.639, 6.959, 4.92], [4.639, 2.32, 4.92], [9.278, 6.959, 4.92], [9.278, 2.32, 4.92], [6.976, 2.471, 6.546], [6.954, 6.87, 6.559], [2.309, 2.497, 6.528], [2.329, 6.827, 6.551], [2.133, 9.291, 8.087], [6.626, 4.654, 8.302], [2.561, 4.639, 8.322], [7.216, 9.303, 8.14], [9.225, 4.581, 9.055], [4.662, 0.507, 9.024], [1.904, 9.042, 10.905], [4.542, 2.635, 11.088], [9.136, 2.522, 11.256], [0.282, 6.613, 11.28], [4.744, 7.043, 11.274], [7.457, 8.947, 11.371], [2.292, 1.972, 12.506], [6.712, 2.098, 12.624], [4.335, 0.163, 12.85], [6.959, 5.037, 12.952], [2.518, 4.971, 12.954], [0.362, 0.114, 13.209], [9.119, 6.984, 13.918], [9.165, 2.599, 13.978], [4.707, 7.089, 13.986], [4.521, 2.49, 14.137], [2.233, 3.259, 15.374], [6.87, 3.248, 15.384], [4.594, 4.848, 15.458], [9.23, 4.823, 15.459], [2.278, 6.383, 15.46], [7.072, 0.194, 15.425], [6.923, 6.397, 15.515], [2.238, 0.192, 15.513], [4.553, 2.526, 16.776], [9.208, 2.451, 16.666], [4.585, 7.234, 16.671], [9.251, 7.23, 16.631], [2.249, 1.746, 18.089], [6.893, 1.722, 18.034], [2.287, 4.821, 18.073], [6.907, 4.816, 18.106], [4.574, 0.2, 18.077], [9.228, 0.194, 18.071], [2.268, 7.909, 18.094], [6.902, 7.938, 18.066], [4.602, 7.151, 19.394], [9.201, 7.135, 19.344], [4.592, 2.506, 19.422], [9.196, 2.529, 19.356], [2.264, 6.395, 20.686], [6.894, 6.369, 20.76], [2.322, 0.183, 20.724], [6.922, 0.194, 20.703], [4.568, 4.834, 20.73], [9.214, 4.838, 20.691], [2.252, 3.275, 20.691], [6.889, 3.294, 20.73], [4.588, 2.57, 22.113], [9.197, 2.55, 22.038], [4.583, 7.09, 22.117], [9.223, 7.154, 22.014]]}, "structure_relaxed_in_r2scan": {"lattice_angstrom": [[9.278, 0.0, 0.0], [0.0, 9.278, 0.0], [2.74, 2.589, 38.411]], "species": ["La", "Pt", "La", "Pt", "Pt", "Pt", "Pt", "Pt", "Pt", "Pt", "Pt", "Pt", "La", "Pt", "La", "Pt", "La", "Te", "Te", "Te", "Te", "Cd", "Cd", "Cd", "Te", "Te", "Te", "Te", "Cd", "Cd", "Cd", "Cd", "Te", "Te", "Te", "Te", "Cd", "Cd", "Cd", "Cd", "Te", "Te", "Te", "Te", "Cd", "Cd", "Cd", "Cd", "Te", "Te", "Te", "Te", "Cd", "Cd", "Cd", "Cd", "Te", "Te", "Te", "Te", "Cd", "Cd", "Cd", "Cd", "Te", "Te", "Te", "Te", "Cd", "Cd", "Cd", "Te", "Te", "Te", "Te", "La", "Pt", "Pt", "Cd", "La", "La", "Pt", "Pt", "Pt", "Pt", "Pt", "Pt", "Pt", "Pt", "Pt", "Pt", "La", "Pt", "La", "Pt", "Pt", "Pt", "Pt", "Pt", "Pt", "La", "La", "Pt", "Pt", "Pt", "Pt", "Pt", "Pt", "Pt", "Pt", "Pt", "Pt", "La", "La", "Pt", "Pt", "Pt", "Pt", "Pt", "Pt", "Pt", "Pt"], "cartesian_positions_angstrom": [[8.629, 2.248, -15.15], [8.801, 8.437, -15.049], [4.051, 2.186, -14.976], [4.146, 8.386, -15.035], [6.541, 6.904, -15.001], [4.144, 5.408, -15.002], [1.843, 6.865, -14.986], [8.794, 5.296, -14.959], [6.464, 4.551, -13.734], [6.461, 9.255, -13.714], [1.678, 4.373, -13.601], [1.708, 0.007, -13.598], [9.16, 6.949, -12.546], [4.179, 3.808, -12.568], [4.584, 7.032, -12.486], [6.767, 2.308, -12.406], [0.372, 2.181, -11.577], [2.373, 9.063, -11.073], [7.096, 9.205, -11.126], [7.125, 4.68, -11.064], [2.226, 4.828, -10.999], [4.507, 1.612, -10.978], [4.784, 4.724, -9.237], [9.261, 4.664, -8.856], [4.651, 7.278, -8.255], [0.031, 2.012, -8.208], [9.27, 7.275, -8.212], [4.663, 2.192, -8.14], [7.008, 2.308, -6.536], [6.932, 6.969, -6.61], [2.317, 2.318, -6.535], [2.351, 6.963, -6.623], [6.959, 4.639, -4.92], [6.959, 9.278, -4.92], [2.32, 4.639, -4.92], [2.32, 9.278, -4.92], [0.0, 0.0, -3.28], [0.0, 4.639, -3.28], [4.639, 0.0, -3.28], [4.639, 4.639, -3.28], [0.0, 2.32, -1.64], [0.0, 6.959, -1.64], [4.639, 2.32, -1.64], [4.639, 6.959, -1.64], [2.32, 6.959, 0.0], [2.32, 2.32, 0.0], [6.959, 6.959, 0.0], [6.959, 2.32, 0.0], [2.32, 9.278, 1.64], [2.32, 4.639, 1.64], [6.959, 9.278, 1.64], [6.959, 4.639, 1.64], [4.639, 4.639, 3.28], [4.639, 0.0, 3.28], [9.278, 4.639, 3.28], [9.278, 0.0, 3.28], [4.639, 6.959, 4.92], [4.639, 2.32, 4.92], [9.278, 6.959, 4.92], [9.278, 2.32, 4.92], [6.968, 2.471, 6.544], [6.951, 6.879, 6.565], [2.309, 2.477, 6.539], [2.328, 6.844, 6.566], [2.113, 9.288, 8.12], [6.63, 4.657, 8.28], [2.575, 4.633, 8.297], [7.199, 9.315, 8.122], [9.234, 4.54, 9.055], [4.652, 0.503, 9.061], [1.984, 8.926, 10.975], [4.535, 2.709, 11.09], [9.162, 2.482, 11.257], [0.244, 6.564, 11.267], [4.731, 7.053, 11.255], [7.467, 8.943, 11.372], [2.291, 1.952, 12.464], [6.718, 2.085, 12.572], [4.361, 0.17, 12.924], [7.002, 5.049, 12.975], [2.498, 4.992, 12.99], [0.362, 0.117, 13.179], [9.148, 6.997, 13.951], [9.152, 2.614, 13.967], [4.713, 7.082, 13.983], [4.533, 2.539, 14.079], [2.233, 3.241, 15.375], [6.865, 3.266, 15.405], [4.588, 4.847, 15.444], [9.234, 4.823, 15.459], [2.277, 6.4, 15.463], [7.056, 0.201, 15.444], [6.912, 6.388, 15.503], [2.221, 0.188, 15.522], [4.547, 2.479, 16.728], [9.209, 2.435, 16.658], [4.585, 7.246, 16.676], [9.235, 7.237, 16.646], [2.253, 1.769, 18.085], [6.898, 1.754, 18.034], [2.294, 4.832, 18.084], [6.916, 4.83, 18.128], [4.584, 0.2, 18.101], [9.223, 0.194, 18.081], [2.272, 7.919, 18.071], [6.903, 7.935, 18.047], [4.615, 7.129, 19.407], [9.205, 7.131, 19.365], [4.611, 2.538, 19.409], [9.199, 2.533, 19.372], [2.261, 6.417, 20.712], [6.891, 6.376, 20.798], [2.34, 0.184, 20.726], [6.944, 0.185, 20.695], [4.566, 4.83, 20.771], [9.211, 4.841, 20.704], [2.252, 3.28, 20.711], [6.889, 3.276, 20.765], [4.57, 2.547, 22.124], [9.203, 2.539, 22.054], [4.572, 7.095, 22.138], [9.211, 7.161, 22.045]]}}], "notes_on_the_results": {"notes": ["in cell 1 the two interfaces together are rich in the semiconductor's anions, as the search could choose among a face's endings and add atoms; a real contact with fewer to draw on could have another barrier", "in its cell the two crystals have mixed, so the interface isn't abrupt: the barrier there is that of the mixed layer found, and not of the contact's own crystal and face, and the interface energy includes the heat of that reaction, as far as this thin cell and short search let it go", "the search could add or remove atoms at the chemical potentials given, as if from a reservoir, and the interface energy includes what that gained; had the two crystals been their only source, with pure elements left over, the same cells would give 1.47 J/m², or less if those elements reacted in turn", "the calculated gap is 0.2 to 0.4 eV narrower than the measured one"]}, "run_times": ["structure search with the learned potential PET-MAD (122 atoms): 656 s on 16 vCPUs (AMD EPYC).", "r²SCAN relaxation in our DFT code (122 atoms): 221 s on 16 vCPUs (AMD EPYC).", "r²SCAN single point in our DFT code (122 atoms): 535 s on 60 vCPUs (AMD EPYC)."]}